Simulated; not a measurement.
{"formula": "CaYPd5Si2", "space_group": "P4/mmm", "property": "plasma frequency and Fermi velocity", "method": {"name": "r²SCAN", "program": "The DFT code and BoltzTraP2 26.3.1", "known_error": "In our tests on 28 metals, its plasma frequencies missed the measured ones by 13% in the median and were mostly too high, most of all in the magnets Fe and FeSn, at 1.7 and 2.6 times the measured."}, "notes": ["BoltzTraP2 interpolated the bands from 846 irreducible k-points. The sums over the Fermi surface are at 300 K, without spin–orbit coupling. The plasma frequency is Drude's, unscreened. All electrons are taken to have one mean free path λ, which isn't calculated. Correlations that make electrons heavier are left out."], "values": {"plasma_frequency_eV": 4.16, "rms_fermi_velocity_1e5_m_per_s": 4.83, "resistivity_times_mean_free_path_1e-16_ohm_m2": 15.0, "lowest_plasma_frequency_eV": 4.12, "highest_plasma_frequency_eV": 4.18, "resistivity_times_mean_free_path_along_best_axis_1e-16_ohm_m2": 14.2, "resistivity_times_mean_free_path_along_worst_axis_1e-16_ohm_m2": 16.7}, "structure": {"cell": {"a": 4.166, "c": 8.861}, "sites": [["Ca", "1a", 0, 0, 0], ["Y", "1b", 0, 0, 0.5], ["Pd", "1c", 0.5, 0.5, 0], ["Pd", "4i", 0, 0.5, 0.2348], ["Si", "2h", 0.5, 0.5, 0.366]], "relaxed_in": "r²SCAN", "starting_structure": "a calculated one from the Alexandria database"}, "ground_state": {"method": "r²SCAN", "program": "dft", "energy_above_hull_meV_per_atom": 43, "magnetic_order": "none"}, "notes_on_the_results": {"notes": ["The plasma frequency is 4.18 eV in the ab plane and 4.12 along c, with a root mean square of 4.16. On their own k-mesh, these sums have 0.49 states per eV and atom at the Fermi level.", "The resistivity times λ is 14.2 × 10⁻¹⁶ Ω m² in the ab plane and 16.7 along c, with a harmonic mean of 15.0."]}, "run_times": {"this_property": ["r²SCAN single point with band energies, 2 runs (9 atoms, 294 k-points): 14 s (bands at 60 k-points) and 17 s (bands at 135 k-points) on 4 vCPUs (AMD EPYC).", "r²SCAN single point with band energies, 5 runs (9 atoms, 294 k-points): from 8 s (bands at 324 k-points) to 15 s (bands at 846 k-points) on 16 vCPUs (AMD EPYC), summing to 56 s.", "BoltzTraP2, band interpolation and Boltzmann transport, 4 runs (9 atoms, 6 bands): from 5 s (60 irreducible k-points) to 10 s (846 irreducible k-points) on 4 vCPUs (AMD EPYC), summing to 29 s.", "Together these used 19 vCPU-minutes."]}}